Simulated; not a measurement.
{"formula": "Fe3Si", "space_group": "P6_3/mmc", "property": "magnetic ground state among collinear orders", "method": {"name": "r²SCAN", "program": "dft", "known_error": "On metals of V to Ni other than oxides and halides in our tests, it told rightly whether a magnet has a net moment or is an antiferromagnet in 82 of 96, made strong magnets' net moments 14% too large on average, and gave moments to 13 of 22 that have no magnetic order. Its competing phases and elements may have used any of our builds. Put on one zero, their energies agreed within 0.13 meV per atom in nine of ten, but about one magnetic run in fifty ended in another state."}, "notes": ["The moments are spins alone, and a site's is that within a sphere whose radius is about 0.4 of its atom's shortest bond.", "Moments that are too large can reverse the polarisation's sign, as they do in iron.", "r²SCAN puts the magnetic metals Cr, Fe and Co too low in energy beside many of their compounds, so one that has been made can seem unstable, most of all where that element is among its competing phases.", "In our tests r²SCAN made most magnetic metals' net moments too large, a few by over half. A weak moment can be several times too large, and even a large one may not be real."], "caution": "Some of these results are doubtful; see the notes after them.", "structure": {"cell": {"a": 5.047, "c": 4.154}, "sites": [["Fe", "6h", 0.8352, 0.6704, 0.25], ["Si", "2c", "1/3", "2/3", 0.25]], "relaxed_in": "r²SCAN", "starting_structure": "a calculated one from the Open Quantum Materials Database"}, "values": {"magnetic_order": "ferromagnetic", "kind_of_order_is_decided_in_this_method": true, "net_moment_μB_per_formula_unit": 7.15, "magnetisation_T": 1.82, "site_moments_μB": {"Fe": 2.51, "Si": -0.16}, "spin_polarisation_at_fermi_level_percent": -17, "list_of_orders": [{"order": "parallel spins", "energy_meV_per_magnetic_atom": 0}, {"order": "spins opposed in none of the Fe–Fe pairs at 2.49 Å, none at 2.53 Å and 2/3 at 2.55 Å", "energy_meV_per_magnetic_atom": 80}, {"order": "spins opposed in none of the Fe–Fe pairs at 2.49 Å, half at 2.53 Å and none at 2.55 Å", "energy_meV_per_magnetic_atom": 82}, {"order": "spins opposed in 2/3 of the Fe–Fe pairs at 2.49 Å, 1/3 at 2.53 Å and none at 2.55 Å", "energy_meV_per_magnetic_atom": 146}]}, "measured": ["Measured on Fe3Si (Fm-3m): ordered moment 2.4 μB (for Fe).", "Measured on Fe3Si (Cu2MnAl type, Fm-3m): ordered moment 2.15 μB (for Fe, Fe II site).", "Measured on Fe3Si (Fm-3m): ordered moment 1.2 μB (for Fe).", "Measured on Fe3Si (Fm-3m): saturation magnetisation 1.24 T.", "Measured on Fe3Si (D0_3, Fm-3m): saturation moment per atom 1.15 μB (polycrystal, 300 K, MPMS magnetometry).", "Measured on Fe3Si (Fm-3m): saturation moment per atom 1.2 μB (saturation magnetization)."], "ground_state": {"method": "r²SCAN", "program": "dft", "energy_above_hull_meV_per_atom": 60}, "notes_on_the_results": {"notes": ["By their coarse meshes of k-points, the list's energies can be several meV off.", "The polarisation is averaged over about 0.1 eV, and is negative since it favours the minority spin.", "The search of magnetic orders also led to another form, with space group Cmcm and 11.51 Å³ per atom, which is 26 meV per atom lower. That form is ferromagnetic, with moments of up to 2.78 μB within atomic spheres.", "The crystal lies 60 meV per atom above another structure of this formula, one from our own calculations in space group Pm-3n.", "Another structure of this formula, a measured one (COD 9015475) in space group Fm-3m, lies 44 meV per atom below the crystal.", "This is the lowest state, but for one that is told of below, found from 11 collinear starts. The list's distances and energies, per Fe, are from rougher runs with fewer k-points, on the structure relaxed from parallel spins. With the two compared states relaxed and with the full k-points, the best other state (spins opposed in 2/3 of the pairs at 2.49 Å, 1/3 at 2.53 Å and none at 2.55 Å) lies 51 meV per Fe higher. The list leaves out further states, from +167 up.", "The best other state, which lay at +146 meV per Fe in the rougher runs, has relaxed into a structure that differs from the ground state's by a strain of up to 5.8% and shifts of up to 0.29 Å. A start with parallel spins that is relaxed from there ends in another form, 26 meV per atom below the one whose results are given here. So the difference between the orders holds a change of structure, and isn't only a coupling of the spins."]}}